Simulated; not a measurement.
{"defect": "a dangling bond on As, backed by two Ga", "passivant": "NH₂", "place": "0.7 Å into the GaAs from interface 1, the upper As-terminated (001) face of GaAs under Al₂O₃", "stack": "Al₂O₃ on As-terminated GaAs(001)", "series": ["one dangling bond's passivants (at H106, a dangling bond on As, backed by two Ga) in a stack of Al₂O₃ on As-terminated GaAs(001), by the passivant", "NH₂ on the dangling bonds in a stack of Al₂O₃ on As-terminated GaAs(001)"], "model": "The clean cell has 242 atoms and is 11.3 × 11.3 Å in the plane. It repeats 19 Å of GaAs and 12 Å of amorphous Al₂O₃, with no vacuum. The cell is a periodic stack of 19 Å of GaAs(001), at its own r²SCAN lattice in the plane, and 12 Å of amorphous Al₂O₃, of about 3.1 g/cm³. The channel's two faces have 12 As–Al and 4 As–H bonds, and 4 As–As between their own atoms. The film has just enough oxygen to close every shell. The learned potentials NEP89 and PET-MAD melted the film and cooled it over about 110 ps, with restraints that kept the faces' chosen bonds, the layers and a small dipole, and kept it from crystallising. It was chosen from several such quenches for a clean gap and a weak field in the channel, in r²SCAN. r²SCAN made and undid 24 defects in it, to let it settle, and relaxed its atoms and its period. A real interface has many local structures, and this is only one model. Its faces' As was allowed to bond to the film's metal but not to O, which sets a large dipole. Eight As atoms there are threefold. In HSE06 the film's bands, and probably its defects' levels with them, lie 1.0 eV lower against the channel than on a cation-terminated (001) face, and the barrier for electrons is 0.4 eV in place of 1.4. Measured barriers are nearer the latter.", "method": "Plane-wave PAW DFT in our DFT code, with waves that fade out about a cutoff of 510 eV and end at 561, the one k-point (¼, ¼, ¼) and 0.01 eV of Gaussian smearing. The meta-GGA r²SCAN and the screened hybrid HSE06 each relaxed all the atoms, at a fixed lattice. The learned potential PET-MAD, which knows no charge, relaxed 10 starts of the bare defect and 116 with the passivant, and proposed their forms. Rough neutral single points, and then the relaxed states' orbitals, suggested which charges could be stable with the Fermi level between about -1.6 and 1.5 eV on HSE06's scale below. No charge past ±4 was tried, nor past ±2 in a cell that differs from the clean one only by an O atom or an added H. r²SCAN relaxed the likeliest forms, and any that were built by rule, with the charge +1, 0 or −1 when bare and +2, +1 or 0 with the passivant. In each charge that the passivated one held, it also relaxed any new form among the lowest two that another learned potential found from those forms and 32 or more distortions. For the passivated defect that search had two rounds, whose starts and forms are counted together, repeats included. The second had more and other distortions, and handed up to twice as many forms to r²SCAN. HSE06 relaxed the lowest of them, and further starts. Each charge's lowest state was then solved again with a free spin and a search for lower electronic states. A charge counts only if it stays at the defect, and its periodic images are removed by this study's own solution of Komsa and Pasquarello's model for layered dielectrics. The single points are only of the charges that HSE06 holds. So small a cell can't show a shallow level. A layer's band edges are calculated apart, in the same functional on a k-mesh, and lined up by the potential at its inner atoms. They are the bulk material's, and lack a thin layer's confinement, though a monolayer's are those of the lone sheet. A crystal's have r²SCAN's shift from spin–orbit coupling, which nothing else has, and a glass's lie in the tails of its bands. No energy has vibrations or temperature.", "known_errors": "Against 10 measured activation energies of H₂'s reaction with dangling bonds and of the H's loss, with zero-point terms, HSE06 was 0.35 eV off on average (16% of their size). That missed our marks, but beat predicting no change between like cases. The others' mean misses were: HISS 0.36 eV (17%), r²SCAN 0.39 eV (18%). At the Si and Ge of a channel, its barriers counted from H₂ in the gas were on average 0.33 eV too low (21%), and its energies to free an H atom 0.48 eV too high (18%). Some of the measured barriers count from H₂ dissolved in the oxide, which could move that first error by 0.1 eV (6%) either way. Those are all in Si, SiGe, SiC or SiO₂, and no other material's, passivant's or step's energy was checked. r²SCAN's anharmonic X–H stretches were on average 2.6% from 12 measured ones, some of them on free surfaces. That failed our check, as it did no better between like cases than predicting no change. Against 10 measured levels of dangling bonds at Si and SiC under SiO₂, HSE06 was 0.58 eV off on average (28% of the gap). That failed our check, as it did no better between like cases than predicting no change. On Si its +1/0 levels were on average 0.31 eV too low (28%), and its 0/−1 levels 0.13 eV too high (12%). On SiC those of a C adatom over a second-layer C, which may not be the measured centre, were 2.01 eV too high (62%). Against 46 measured levels of main-group defects in bulk crystals, placed in the middle of such stacks' channels, HSE06 gave a value for 43, and was 0.13 eV off on average (7% of the gap). That missed our marks, but beat predicting no change between like cases. Against 24 measured levels of transition metals placed likewise, HSE06 was 0.18 eV off on average (13% of the gap). That passed our check. Against 9 measured levels in insulators, which are less surely assigned, HSE06 gave a value for 7, and was 0.54 eV off on average (8% of the insulator's calculated gap), mostly too low. That missed our marks, but beat predicting no change between like cases. Against 36 measured valence offsets at insulators, HSE06 was 0.73 eV off on average (36% of their size), mostly too low. That missed our marks, but beat predicting no change between like cases. HSE06's isotropic hyperfine couplings were a median of 22% from 9 measured ones. That missed our marks, but beat predicting no change between like cases. This stack's HSE06 barrier for holes from GaAs into amorphous Al₂O₃, as a mean over its interfaces, is 1.01 eV (36%) over the median of 3 laboratories' measurements, which span 0.7 eV. This stack's HSE06 barrier for electrons from the valence edge of GaAs into amorphous Al₂O₃, as a mean over its interfaces, is 1.87 eV (54%) under the median of 2 laboratories' measurements. A 4×4 k-mesh moved r²SCAN's formation energies of seven defects by up to 0.03 eV (about 1%) in a stack on Si that is 12 Å wide, and a Si vacancy's by 0.18 eV (about 5%) in one of 11 Å. The search for forms had one round unless the method says two, and it can miss a lower one, above all in a glass. After one round, a harder search put some charge over 0.1 eV lower in r²SCAN in 18 of 70 random defects, by 0.55 eV on average (19% of those formation energies) and up to 1.3. After two, a third round did so in 8 of 50 others, by 0.47 eV on average (23% of those formation energies) and up to 1.0. A state with fewer than two unpaired electrons had our DFT code's light search for lower electronic states, and its standard one lowered none of 180 such states. In 139 defects, VASP's r²SCAN levels on the same structures differed by 0.02 eV on average (0.8% of the first layer's HSE06 gap). In 73 cases drawn at random, a wider search from another seed found a passivated form over 0.1 eV lower in r²SCAN for 21, by up to 3.44 eV (74% of its binding energy). In 69 cases, VASP's r²SCAN binding energy on the same structures differed by 0.03 eV on average (0.5%).", "notes": ["The stack was built round an H atom at this site, so a larger passivant may have less room than one that was there as the insulator grew.", "In each charge the search preferred forms in which the passivant stays as a cap on that atom. One with other bonds can be lower.", "In HSE06 the passivant isn't only a cap, as it also bonds to other atoms: in charge 0, Al234. Such a charge's energies aren't those of one bond.", "With the passivant: In r²SCAN charge 0 lies 0.91 eV lower, by its relaxation alone, once the defect has moved to a site nearby, which isn't counted here.", "With the passivant: Other charges were tried only in r²SCAN, which gave none that HSE06 took up. This cell can't show a shallow level."], "conventions": "Edges, levels and orbitals count from each functional's own valence edge of GaAs, where that layer comes nearest to the bare defect. A built-in field makes that edge vary with depth, which moves any energy that changes the charge. A binding energy is what it takes to remove the passivant, and a reaction energy is negative where passivation gives energy off. An energy at an edge or at mid-gap has the Fermi level there in GaAs, and each defect in its lowest held charge. Atoms keep their numbers in the clean stack, added ones follow those, and z runs across the layers. Each near atom is at its periodic image nearest the defect, so a bond may cross the cell's edge. An IAO charge is an atom's charge in our DFT code's intrinsic atomic orbitals.", "band_edges_eV": {"HSE06": {"GaAs": {"valence": 0.0, "conduction": 1.25}, "amorphous Al₂O₃": {"valence": -3.98, "conduction": 1.46}}, "HISS": {"GaAs": {"valence": 0.0, "conduction": 1.62}, "amorphous Al₂O₃": {"valence": -4.58, "conduction": 1.93}}, "TASK": {"GaAs": {"valence": 0.0, "conduction": 1.56}, "amorphous Al₂O₃": {"valence": -3.7, "conduction": 2.41}}, "r²SCAN": {"GaAs": {"valence": 0.0, "conduction": 0.85}, "amorphous Al₂O₃": {"valence": -3.34, "conduction": 1.03}}, "G₀W₀ from HSE06, in the bulk crystal, on HSE06's scale, with no like correction to the defect's levels": {"known_error": "G₀W₀'s edges aren't shown to be better than the hybrids'. It has no vertex terms or vibrations, its gap of Si is 1.41 eV, or 26% over the 1.12 measured at room temperature, and a start from r²SCAN made seven crystals' gaps 6 to 15% narrower.", "GaAs": {"valence": -0.58, "conduction": 0.91}}}, "binding_energy_eV": {"against a free NH₂ radical": {"with both in charge 0": {"HSE06": 2.71, "HISS": 2.72, "r²SCAN": 2.77}, "at the valence edge": {"HSE06": 1.65, "HISS": 1.51, "r²SCAN": 2.03}, "at mid-gap": {"HSE06": 2.27, "HISS": 2.32, "r²SCAN": 2.46}, "at the conduction edge": {"HSE06": 2.12, "HISS": 1.95, "r²SCAN": 2.38}}}, "reaction_energy_at_mid-gap_eV": {"exchanging atoms with N₂ molecules and H₂ molecules": {"HSE06": -0.79, "HISS": -0.97, "r²SCAN": -0.98}, "from NH₃, giving off 1/2 H₂": {"HSE06": 0.32, "HISS": 0.26, "r²SCAN": 0.01}}, "effect on the gap of GaAs": {"bare, it has a deep level in the gap; with the passivant, it is neutral across the gap": ["HSE06", "HISS", "r²SCAN"]}, "lowest_held_charges_as_the_Fermi_level_rises_through_that_gap": {"bare": {"HSE06": ["+1", "−1"], "HISS": ["+1", "−1"], "TASK": ["+1", "−1"], "r²SCAN": ["+1", "−1"]}, "passivated": {"HSE06": ["0"], "HISS": ["0"], "r²SCAN": ["0"]}}, "charge_transition_levels_eV": {"bare": {"+1/0, which are never the lowest together in HSE06": {"HSE06": 1.06, "HISS": 1.21, "TASK": 0.86, "r²SCAN": 0.73}, "+1/−1": {"HSE06": 0.86, "HISS": 1.03, "TASK": 0.65, "r²SCAN": 0.6}, "0/−1, which are never the lowest together in HSE06": {"HSE06": 0.67, "HISS": 0.85, "TASK": 0.44, "r²SCAN": 0.46}}, "passivated": "No deep level was found."}, "agreement_of_the_functionals": {"spread_of_the_binding_energy_at_mid-gap": "0.19 eV, or 8% of HSE06's binding energy", "all_give_the_reaction_with_the_elements_one_sign": true, "all_give_one_effect_on_the_gap": true}, "bare_at_mid-gap_in_HSE06": [{"charge": "+1", "net_spin_moment_mu_B": 0, "atoms": [{"atom": "As101", "bonds_angstrom": {"As104": 2.514, "Ga93": 2.516, "Ga94": 2.56}, "bond_angles_degrees": [97.6, 100.5, 105.7], "iao_charge": -0.11, "iao_charge_in_the_clean_stack": -0.08}], "new_bonds_angstrom": {"As101–As104": 2.51}, "largest_move_of_a_host_atom_angstrom": {"within 5 Å": 0.76, "beyond": 0.1}, "included_correction_for_periodic_images_eV": 0.05}], "passivated_in_HSE06": [{"charge": "0", "net_spin_moment_mu_B": 0, "atoms": [{"atom": "N243", "bonds_angstrom": {"H245": 1.015, "H244": 1.018, "Al234": 2.022, "As101": 2.133}, "bond_angles_degrees": [101.5, 103.0, 108.4, 111.5, 112.8, 117.9], "iao_charge": -0.78}, {"atom": "H244", "bonds_angstrom": {"N243": 1.018}, "iao_charge": 0.28}, {"atom": "H245", "bonds_angstrom": {"N243": 1.015}, "iao_charge": 0.29}, {"atom": "As101", "bonds_angstrom": {"N243": 2.133, "Ga93": 2.536, "Ga94": 2.548}, "bond_angles_degrees": [85.1, 99.4, 108.4], "iao_charge": 0.14, "iao_charge_in_the_clean_stack": -0.08}], "new_bonds_angstrom": {"As101–N243": 2.13, "Al234–N243": 2.02, "N243–H244": 1.02, "N243–H245": 1.02}, "largest_move_of_a_host_atom_angstrom": {"within 5 Å": 0.5, "beyond": 0.17}, "included_correction_for_periodic_images_eV": -0.02, "near_atoms_angstrom": {"N243": [-0.06, 0.24, 0.41], "H244": [0.36, 0.96, -0.18], "H245": [-1.05, 0.35, 0.23], "As101": [0.75, -1.54, -0.45], "Al234": [0.4, 0.65, 2.33], "Ga94": [1.98, 0.04, -2.03], "O112": [-1.43, 0.95, 2.43], "O237": [1.56, -0.78, 2.49], "O188": [-1.42, -2.0, 2.03], "O126": [1.48, 1.99, 2.07], "Al144": [0.58, -2.26, 2.28], "Ga93": [-0.96, -2.49, -2.07], "Al134": [-2.35, -0.54, 2.59], "Al213": [2.02, 2.89, 0.55], "As85": [0.35, 1.51, -3.34], "As98": [-3.04, 2.04, -0.65], "As102": [3.46, 1.28, -0.56], "Ga95": [-1.21, 2.98, -2.04], "As103": [0.33, 4.34, -0.53], "Ga90": [-3.92, 0.17, -2.08], "O186": [1.69, -3.61, 2.1], "As104": [2.82, -3.53, -0.92], "O183": [-4.06, -0.36, 2.24]}}], "hydrogen's_vibrations_in_r²SCAN": {"charge": "0", "stretches_with_only_that_bond's_atoms_moving_per_cm": [{"bond": "N243–H245", "length_angstrom": 1.017, "with_H": {"harmonic": 3461, "anharmonic_fundamental": 3299}, "with_D": {"harmonic": 2529, "anharmonic_fundamental": 2442}}]}, "higher_forms_with_the_passivant": {"charge 0": {"r²SCAN": [{"eV_higher": 0.71, "net_spin_moment_mu_B": 0, "new_bonds_angstrom": {"As101–N243": 1.95, "N243–H244": 1.01, "N243–H245": 1.02}}]}}, "charges_tried_and_not_held_with_the_passivant": {"r²SCAN": {"+2": "a hole lay in the stack's own filled states, wholly or in part", "+1": "the charge or a change of bonds went elsewhere in the stack"}}, "run_times": ["r²SCAN relaxation in our DFT code, 8 runs (241 to 242 atoms): 124 to 428 s each on 16 vCPUs (AMD EPYC).", "search of the defect's forms with the learned potential PET-MAD, 3 runs (241 to 244 atoms): 166 to 1,008 s each on 16 vCPUs (AMD EPYC, Intel Xeon).", "r²SCAN single point with a search for lower states in our DFT code, 4 runs (241 to 242 atoms): 95 to 172 s each on 32 vCPUs (AMD EPYC).", "r²SCAN rough single points on the proposed forms in our DFT code, 5 runs (241 to 244 atoms): 115 to 303 s each on 16 vCPUs (AMD EPYC, AMD EPYC 9755, Intel Xeon, Intel Xeon Platinum 8488C).", "HSE06 relaxation in our DFT code, 4 runs (241 to 242 atoms): 17 to 34 s each on one H200.", "HSE06 single point with a search for lower states in our DFT code, 4 runs (241 to 242 atoms): 44 to 54 s each on one H200.", "HISS single point with a search for lower states in our DFT code, 2 runs (241 to 244 atoms): 63 to 141 s each on one H100.", "HISS single point with a search for lower states in our DFT code, 3 runs (241 to 242 atoms): 60 to 74 s each on one H200.", "TASK single point with a search for lower states in our DFT code, 4 runs (241 to 242 atoms): 99 to 158 s each on 32 vCPUs (AMD EPYC).", "r²SCAN relaxation in our DFT code, 12 runs (244 atoms): 14 to 44 s each on one H100.", "relaxations with a learned potential, and not DFT, 2 runs (244 atoms): 7 to 14 s each on one shared H100.", "r²SCAN single point with a search for lower states in our DFT code (244 atoms): 14 s on one H100.", "HSE06 relaxation in our DFT code (244 atoms): 28 s on one H100.", "HSE06 single point with a search for lower states in our DFT code (244 atoms): 47 s on one H100.", "r²SCAN displacements of hydrogen in our DFT code (244 atoms): 669 s on 16 vCPUs (AMD EPYC 9755)."]}